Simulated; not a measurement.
{"formula": "InAl2N3", "space_group": "Cmc2_1", "property": "core-level binding energy in X-ray photoemission", "of": {"line": "In 3d5/2"}, "method": {"name": "HSE06 without the valence electrons' spin–orbit coupling, with a core electron taken out of one atom in a supercell of 72 atoms, and the valence electrons relaxed (ΔSCF)", "program": "dft", "known_error": "In our tests without moments, this calculation in HSE06 put 15 measured lines of elements past Ti too low by 0.4 to 2.8 eV, so only differences between one element's crystals should be set against measurements."}, "notes": ["The hole leaves the supercell charged. The DFT code adds 0.43 eV for its periodic images, with the electrons' permittivity of 5.0 to 5.2 that it gives in r²SCAN.", "Counted from the valence band's top, an energy tells as much of that top as of the atom's charge, and a spectrum that is counted from the Fermi level would lie higher.", "The energies are the calculation's own, with no measured line to set their scale. In the supercell, the DFT code's search for a lower state of the electrons was off. Satellites, vibrations and surfaces are left out.", "The remaining notes are on the crystal's structure and ground state.", "The gap in r²SCAN is typically 20 to 30% too narrow, by our tests."], "structure": {"cell": {"a": 9.76, "b": 5.612, "c": 5.199}, "sites": [["In", "4a", 0, 0.178, 0], ["Al", "8b", 0.1717, 0.3368, 0.4945], ["N", "4a", 0, 0.2014, 0.5799], ["N", "8b", 0.185, 0.3514, 0.13]], "relaxed_in": "r²SCAN", "starting_structure": "a calculated one from the Materials Project"}, "values": {"binding_energy_from_the_valence_band_top_eV": 439.78, "counted_from": "the valence band's top"}, "ground_state": {"method": "r²SCAN", "program": "dft", "energy_above_hull_meV_per_atom": 8, "magnetic_order": "none"}, "notes_on_the_results": {"notes": ["The same calculation in plain r²SCAN gives 442.69 eV. Part of that difference is the core's own, and alike in all of the element's crystals."]}, "run_times": {"this_property": ["HSE06 single point (12 atoms, 54 k-points): 9 s on 16 vCPUs (AMD EPYC).", "r²SCAN DFPT permittivity and Born charges with their ground state (12 atoms, 120 k-points, further k-points of its own for the field's response): 9 s on 16 vCPUs (AMD EPYC).", "pydefect, image-charge correction: 2 s on 4 vCPUs (Intel Xeon).", "HSE06 ΔSCF core-level binding energy from a ground state and a spin-polarised core-hole run (72 atoms, 9 k-points): 19 min on 16 vCPUs (AMD EPYC).", "r²SCAN single point (12 atoms, 54 k-points): 4 s on 4 vCPUs (AMD EPYC).", "r²SCAN ΔSCF core-level binding energy from a ground state and a spin-polarised core-hole run (72 atoms, 9 k-points): 60 s on 16 vCPUs (AMD EPYC).", "Together these used 5.3 vCPU-hours."]}}